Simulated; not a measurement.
{"formula": "Sr3Ag4In4", "space_group": "Immm", "property": "electric field gradients and quadrupole couplings", "method": {"name": "r²SCAN", "program": "dft", "known_error": "In our tests on 74 crystals, 83 quadrupole couplings of various elements lay typically 10% from the measured ones, and within 25% four times in five, though small ones can be far off."}, "notes": ["The gradients are for atoms at rest. Vzz is the tensor's principal value of largest size. A coupling is the size of eQVzz/h, for the isotope's tabulated quadrupole moment Q (Stone, IAEA, INDC(NDS)-0833, 2021). A site's number counts its element's sites in the structure's order.", "Spin–orbit coupling is left out, which can move the gradients at and beside In. In our tests it moved some heavy elements' by next to nothing, and Bi's in Bi₂Se₃ by over half."], "caution": "Some of these results are doubtful; see the notes after them.", "values": {"sites": {"Sr1": {"Vzz_1e21_V_per_m2": -2.07, "asymmetry": 0.73, "isotope": "87Sr", "quadrupole_coupling_size_MHz": 15.3, "highest_NQR_line_MHz": 2.43}, "Sr2": {"Vzz_1e21_V_per_m2": -2.39, "asymmetry": 0.77, "isotope": "87Sr", "quadrupole_coupling_size_MHz": 17.6, "highest_NQR_line_MHz": 2.79}, "Ag1": {"Vzz_1e21_V_per_m2": -10.9, "asymmetry": 0.62}, "Ag2": {"Vzz_1e21_V_per_m2": 6.46, "asymmetry": 0.58}, "In": {"Vzz_1e21_V_per_m2": -5.88, "asymmetry": 0.8, "Vzz_axis": "at 38° to its shortest bond (to Ag)", "isotope": "115In", "quadrupole_coupling_size_MHz": 110, "highest_NQR_line_MHz": 17.3}}}, "structure": {"cell": {"a": 4.697, "b": 7.832, "c": 15.77}, "sites": [["Sr", "2a", 0, 0, 0], ["Sr", "4j", 0.5, 0, 0.3722], ["Ag", "4h", 0, 0.1837, 0.5], ["Ag", "4i", 0, 0, 0.2169], ["In", "8l", 0, 0.3057, 0.3293]], "relaxed_in": "r²SCAN", "starting_structure": "a calculated one from the Alexandria database"}, "ground_state": {"method": "r²SCAN", "program": "dft", "energy_above_hull_meV_per_atom": 41, "magnetic_order": "none"}, "notes_on_the_results": {"notes": ["By Löwdin's projections, In's p orbital along the axis of Vzz holds 0.84 electrons, and the two across it 0.77 each on average. These counts move charge from anions to cations, so they compare only between sites with like neighbours, and to about 0.03 electron. In our tests an imbalance of under 0.2 electron followed the gradient poorly.", "At Sr1, Sr2, Ag1 and Ag2, a coarser mesh of k-points may change the gradient by up to a quarter, or by 0.04 × 10²¹ V/m² where it is small."]}, "run_times": {"this_property": ["r²SCAN single point with electric field gradients, 2 runs (11 atoms): 16 s (384 k-points) and 20 s (648 k-points) on 16 vCPUs (AMD EPYC).", "r²SCAN single point (11 atoms, 384 k-points): 20 s on 16 vCPUs (Intel Xeon).", "Together these used 15 vCPU-minutes."]}}